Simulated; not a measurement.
{"formula": "SrFeO3", "space_group": "C222_1", "property": "altermagnetism and spin splitting", "method": {"name": "r²SCAN+U (U = 2.5 eV on Fe)", "program": "dft", "known_error": "Its classing of a given order agreed with a second analysis for all 137 antiferromagnets in our tests, and r²SCAN overstated the largest splitting by 40% in the one metal that we set against photoemission (Yang et al., arXiv:2405.12575)."}, "notes": ["The remaining notes are on the crystal's structure and ground state.", "In our tests on oxides, the gap in r²SCAN with a U missed measured ones by 0.5 eV on average, and was about as often too wide as too narrow.", "r²SCAN+U can choose the wrong magnetic order, or give one to a crystal that really has none."], "structure": {"cell": {"a": 5.483, "b": 9.486, "c": 9.289}, "sites": [["Sr", "4a", 0.0202, 0, 0], ["Sr", "4b", 0, 0.3346, 0.25], ["Fe", "8c", 0.0145, 0.3344, 0.8877], ["O", "4a", 0.5465, 0, 0], ["O", "4b", 0, 0.8182, 0.25], ["O", "8c", 0.2235, 0.247, 0.4798], ["O", "8c", 0.2315, 0.4134, 0.7222]], "relaxed_in": "r²SCAN+U (U = 2.5 eV on Fe)", "starting_structure": "a guess, made by putting other elements into another crystal's structure, and relaxing or resizing it with learned potentials"}, "values": {"is_altermagnet": true, "largest_spin_moment_within_a_sphere_μB": 3.31, "wave_type": "d", "mean_splitting_in_the_top_1_eV_of_filled_states_eV": 0.016, "mean_splitting_in_the_bottom_1_eV_of_empty_states_eV": 0.02, "largest_splitting_in_those_filled_states_eV": 0.092, "is_clearly_below_other_sorts_of_order": true, "best_other_order_less_best_altermagnet_meV_per_magnetic_atom": 6.8}, "measured": ["Measured on SrFeO3 (cubic perovskite, Pm-3m): ordered moment 2.7 μB (for Fe, 77 K, stoichiometric, helical order).", "Measured on SrFeO3 (perovskite, Pm-3m): ordered moment 2.7 μB (for Fe, 77 K, helical spin structure)."], "ground_state": {"method": "r²SCAN+U", "program": "dft", "energy_above_hull_meV_per_atom": 47, "magnetic_order": "antiferromagnetic"}, "notes_on_the_results": {"notes": ["In the calculated order, spins are opposed in all of the Fe–Fe pairs at 2.56 Å. The real crystal's pattern can be another.", "It is an altermagnet, of d-wave type. No translation or inversion takes one spin's atoms to the other's, but a twofold rotation does. So the two spins' bands are split, with a sign that changes across two surfaces through Γ. Of the orders that were searched, the best that isn't an altermagnet lies 6.8 meV per Fe higher. An order that alternates from cell to cell is no altermagnet. For each of the 5 distinct ways to double the cell, the one that is most like this order was also run, with no atom moved from this order's own relaxed structure. The lowest of those, which alternates across the (010) planes, lies 12 meV per Fe higher. The energy that is given for the best other order counts the lowest of the doubled cells too.", "The splittings leave out spin–orbit coupling, and are between each band and the same band of the other spin at its k-point. A mean splitting is over a mesh of 1,009 k-points that is skewed to keep off the planes where symmetry allows no splitting. The largest splitting found in the top 1 eV of the filled states is 0.092 eV, between −0.18 and −0.08 eV from the valence top, at a point near k = (0.02, 0.78, 0.27). Bands are paired in order of energy, which understates a splitting where they cross. Here k is in the reciprocal axes of the conventional cell.", "The remaining notes are on the crystal's structure and ground state.", "The crystal lies 47 meV per atom above another structure of this formula, one from the Materials Project in space group Pm-3m."]}, "run_times": {"this_property": ["r²SCAN+U single point with band energies (20 atoms, 180 k-points, bands at 504 k-points, spin-polarised): 2.6 min on 16 vCPUs (AMD EPYC).", "r²SCAN+U single point, 6 runs (spin-polarised): from 23 s (20 atoms, 128 k-points) to 46 s (40 atoms, 64 k-points) on 16 vCPUs (AMD EPYC), summing to 3.6 min.", "Together these used 1.7 vCPU-hours."]}}